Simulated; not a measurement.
{"formula": "LiNbO3", "space_group": "R3c", "property": "point defect", "of": {"defect": "Ru on Nb's site"}, "method": {"name": "HSE06 supercell at one k-point, with the atoms relaxed from where r²SCAN left them after a search in PBEsol, and corrected for its size, with r²SCAN's changes of energy in a larger supercell of 190 atoms", "program": "VASP 6.6.1, with our DFT code for the band gap and the permittivities, and pydefect 0.10.1 for the correction", "known_error": "Twelve levels of V to Ni in five semiconductors, none an oxide or halide, lay 0.2 eV too near the valence band on average and up to 0.75; those tests had no larger supercell, no relaxation in the hybrid and no 4d or 5d guest. This method failed a later check on impurities of many sorts, though it would have passed without the cases in Ge. It missed 11 of 52 measured levels, and we allowed at most a fifth. With each missed one put at a band edge, it was off by 17% of the gap on average, and a guess of mid-gap by 24%. That leaves out 54 more, which it hadn't settled or hadn't been run for. Of the 33 in hosts other than Ge it missed 2, and was off by 9%, against that guess's 24%."}, "notes": ["Charges from +3 to −3 were calculated, in a supercell of 80 atoms whose images lie 10.3 Å apart. There, at one mean-value k-point, away from Γ, VASP relaxed 41 defect structures with PBEsol, and then, with r²SCAN, the best at each charge that the defect held. A relaxation stops, often at its first step in the second functional, once it is predicted to gain under 4 meV more in the first or 8 meV in the second, and that gain is counted. One that runs out of steps may have up to 50 meV left. The size correction (after Kumagai and Oba) uses a static permittivity of 24 to 39 by axis.", "Where Ru has a partly filled d or f shell, its levels are less sure, since its starting structures and spins come from semilocal functionals, and a hybrid too can misplace such a shell.", "In such a compound of Nb, HSE06's gap may be too wide as well as too narrow, and the levels' depths err with it.", "The remaining notes are on the crystal's structure and ground state.", "In a wide-gap oxide of Ti, V, Nb, Ta, Mo or W, the gap in r²SCAN is typically 0 to 15% below the measured edge of absorption, by our tests."], "caution": "Some of these results are doubtful; see the notes after them.", "structure": {"cell": {"a": 5.137, "c": 13.885}, "sites": [["Li", "6a", 0, 0, 0], ["Nb", "6a", 0, 0, 0.2178], ["O", "18b", 0.0448, 0.3436, 0.2808]], "relaxed_in": "r²SCAN", "starting_structure": "a measured one from the Crystallography Open Database"}, "values": {"host_band_gap_eV": 5.12, "stable_charges": [3, 2, 1, 0, -1, -2, -3], "further_charges_may_be_stable": true, "transition_levels": [{"charges": "+3/+2", "above_valence_band_eV": 0.77, "below_conduction_band_eV": 4.35}, {"charges": "+2/+1", "above_valence_band_eV": 1.1, "below_conduction_band_eV": 4.02}, {"charges": "+1/0", "above_valence_band_eV": 1.42, "below_conduction_band_eV": 3.7}, {"charges": "0/-1", "above_valence_band_eV": 2.89, "below_conduction_band_eV": 2.23}, {"charges": "-1/-2", "above_valence_band_eV": 3.39, "below_conduction_band_eV": 1.73}, {"charges": "-2/-3", "above_valence_band_eV": 4.04, "below_conduction_band_eV": 1.08}], "capture_of_a_carrier": {"charge_before": -1, "captures": "hole", "zero_phonon_line_eV": 2.89, "relaxation_energy_eV": 0.87, "mean_phonon_energy_meV": 84, "huang_rhys_factor": 10.2, "classical_barrier_to_nonradiative_capture_eV": 1.18, "emission_peak_if_radiative_eV": 2.02, "emission_width_at_300_K_eV": 0.66}}, "ground_state": {"method": "r²SCAN", "program": "our DFT code", "energy_above_hull_meV_per_atom": 0, "magnetic_order": "none"}, "notes_on_the_results": {"notes": ["VASP then relaxed the perfect cell and seven of the defect's structures in HSE06, on the same lattice. The perfect cell's atoms moved by up to 0.03 Å, which gained 0.18 eV, and the defect's structures were given the same moves beforehand. The valence-band top is the perfect cell's highest level, moved by r²SCAN's step from its k-point to the true top. The gap of 5.12 eV is HSE06's by our DFT code on r²SCAN's structure, plus the 0.09 eV by which relaxing widened it at the cell's k-point.", "With r²SCAN, VASP also relaxed the states that are stable or nearly so in a larger supercell, of 190 atoms whose images lie 13.7 Å apart, and corrected them likewise. That changed their energies by +0.03 eV at +3, 0.00 eV at +2, 0.00 eV at +1, 0.00 eV at 0, +0.06 eV at −1, +0.06 eV at −2 and +0.06 eV at −3. HSE06 wasn't run in that cell, and its energies at those charges are given the same changes.", "As the Fermi level rises through the gap, the defect's charge goes from +3 to +2, then +1, then 0, then −1, then −2, then −3. (+3/+2) lies 0.77 eV above the valence-band top and 4.35 eV below the conduction-band bottom. (+2/+1) lies 1.10 eV above the valence-band top and 4.02 eV below the conduction-band bottom. (+1/0) lies 1.42 eV above the valence-band top and 3.70 eV below the conduction-band bottom. (0/−1) lies 2.89 eV above the valence-band top and 2.23 eV below the conduction-band bottom. (−1/−2) lies 3.39 eV above the valence-band top and 1.73 eV below the conduction-band bottom. (−2/−3) lies 4.04 eV above the valence-band top and 1.08 eV below the conduction-band bottom.", "Counting from the valence-band top, the study from r²SCAN's energies, in HSE06's gap of 5.03 eV on r²SCAN's structure, has (+3/+2) at 1.26 eV; (+2/+1) at 1.49 eV; (+1/0) at 1.71 eV; (0/−1) at 3.20 eV; (−1/−2) at 3.55 eV; (−2/−3) at 3.94 eV.", "At a charge of −3, it has 6 O at 2.03 to 2.06 Å, where Nb had 6 O at 1.86 to 2.14 Å. At a charge of −2, with one unpaired electron and 84% of the atoms' spin on one Ru, it has 6 O at 2.00 to 2.05 Å, where Nb had 6 O at 1.86 to 2.14 Å. At a charge of −1, with two unpaired electrons and 80% of the atoms' spin on one Ru, it has 6 O at 1.87 to 2.03 Å, where Nb had 6 O at 1.86 to 2.14 Å. At a charge of 0, with three unpaired electrons and 72% of the atoms' spin on one Ru, it has 6 O at 1.86 to 2.03 Å, where Nb had 6 O at 1.86 to 2.14 Å. At a charge of +1, with two unpaired electrons and 66% of the atoms' spin on one Ru, it has 6 O at 1.78 to 2.05 Å, where Nb had 6 O at 1.86 to 2.14 Å.", "The defect's own relaxation in HSE06 gained 0.10 eV at +3, 0.09 eV at +2, 0.07 eV at +1, 0.01 eV at 0, 0.01 eV at −1, 0.05 eV at −2 and 0.10 eV at −3.", "At a charge of −1 the defect can capture a hole from the valence-band top, which frees 2.89 eV. The atoms then move, by 1.6 amu^½ Å in mass-weighted distance, and give 0.87 eV to phonons, so the emission peaks at 2.02 eV. Of that relaxation, 0.34 eV is the correction for the cell's size, mostly for the ions' polarisation beyond it. The motion and its forces are only those within the cell. By the forces that set off that motion, the phonons' mean energy is 84 meV, and so the Huang–Rhys factor is 10. That makes the band 0.64 eV wide at half its height in the cold, and 0.66 eV at 300 K. The two states' parabolas cross 1.2 eV up, which is the classical barrier to capture without light. Any error in HSE06's gap passes into these energies. Stiff modes rule the phonons' mean energy, so the Huang–Rhys factor is a lower bound. This isn't the light of a transition within Ru's own d or f shells, which wasn't calculated. In our one test, HSE06 put the emission of C in GaN 0.6 eV too low.", "No charge more positive than +3 was calculated, though it may reach one, so a level may be missing. Each charge's spin was chosen at a k-point that splits degenerate levels, and in PBEsol unless another came close there, so a higher one may be the true one. Only the nearest neighbours are listed, so longer bonds may be left out.", "The functionals r²SCAN and HSE06 agree that this defect can turn positive (a donor level) or negative (an acceptor level), and that it is stable at a charge of +3, +2, +1, 0, −1, −2 and −3. A level counts here however deep it is, and needn't dope the crystal. Further charges may be stable in each. The defect has no settled list of charges in DD-RSH-CAM. Of the levels that can be compared, (+3/+2) differs most: r²SCAN and HSE06 put it 25% and 15% of the way up their gaps, and differ by 10% of the gap. Levels that aren't settled in DD-RSH-CAM are left out of this comparison, and the functionals may differ more on those. These results aren't independent: each hybrid starts from r²SCAN's structures and spins and tries no other charge, and r²SCAN takes HSE06's band edges."]}, "run_times": {"this_property": ["Our DFT code, r²SCAN single point (10 atoms, 108 k-points): 6 s on 4 vCPUs (AMD EPYC).", "Our DFT code, HSE06 single point with band energies (10 atoms, 4×4×4 k-mesh, bands at 5 k-points): 23 s on 16 vCPUs (AMD EPYC).", "Our DFT code, r²SCAN single point with band energies (10 atoms, 6×6×6 k-mesh, bands at 4 k-points): 8 s on 4 vCPUs (AMD EPYC).", "Our DFT code, r²SCAN DFPT Γ-point phonons, permittivity and Born charges with their ground state (10 atoms, 108 k-points, further k-points of its own for the field's response): 26 s on 4 vCPUs (AMD EPYC 9R45).", "pydefect, finite-size charge corrections, 57 runs: 2 to 3 s each on 4 vCPUs, summing to 2.0 min.", "Its runs, timed or not, include those on the perfect crystal, and the semilocal search for the defect's structures."]}}